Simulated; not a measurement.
{"material": "amorphous La₀.₇Ta₀.₃O₁.₅₄N₀.₁₇ on GaN", "family": "amorphous insulators on GaN and silicon carbide", "design": {"channel": "GaN", "host": "La", "guest": "Ta", "share": 0.3, "nitrogen": 0.1}, "what": "one periodic stack of amorphous La₀.₇Ta₀.₃O₁.₅₄N₀.₁₇ and GaN(0001), with two interfaces", "formula": "Ga120La26Ta11H18N127O65", "method": "Quenched from the melt with the learned potential PET-MAD, and partly relaxed in r²SCAN with the channel's inner planes held. The barriers use this stack's line-up, HSE06 edges for the channel, and dielectric-dependent PBE0 edges for the vibrating glass. The channel is two mirrored halves, whose backs are capped with hydrogen and face each other across a gap.", "check_against_measurements": {"summary": "Barriers for holes were compared with 18 photoemission values from three groups, mostly of simple oxides on GaN. A change of insulator within one group's values was 0.63 eV off, against 1.03 eV for predicting no change, but among the metal oxides alone it was hardly better than predicting no change. Barriers for electrons failed the same check (1.6 eV off, no better than no change), and oxynitrides, the interface's own dipole and the other properties are unchecked.", "properties": {"barrier for holes": {"bar": "missed, with an error in a change of 0.63 eV, where 0.5 was allowed and predicting no change gives 1.03", "least_change_taken_as_resolved": "0.65 eV"}}, "failed": {"barrier for electrons": "an error in a change of 1.63 eV, against a bar of 0.50 and 1.60 for predicting no change"}}, "known_limit": "Against 12 measured cases on GaN and SiC, ten of this method's conduction edges were within about 0.8 eV, as often high as low. MgO's was about 3 eV too low, and that of an oxide of Al and Ti 1.5 eV too high. So a change in the barrier for electrons between insulators was no better than predicting none.", "caveats": ["By our own rule, a cell is partly crystallised if its cations' strongest Bragg peak is over half a perfect crystal's. Glassy ones have 0.15 to 0.4 of it, and some lie between.", "The hybrid's gaps of these glasses can miss those of real films by about 2 eV either way. Silica's is 9.9 eV against a measured 8.9 (Afanas'ev and Stesmans, 2000), and MgO's barriers on GaN are 2.3 eV for holes and 0.1 for electrons, against a measured 1.2 and 2.8 (Supardan and colleagues, 2019)."], "against_photoemission": "This very pair wasn't compared. In the check's La₂O₃ on GaN, the barrier for holes is 0.97 eV below one group's measured value. Nitrogen moves the valence edge, and this design may miss by another amount.", "quench_ps": 13.8, "partly_crystallised": false, "strongest_bragg_peak_of_the_cations": 0.336, "barriers_ev": {"electrons": 1.569, "holes": 0.337}, "r2scan_gap_at_one_k_point_ev": 1.99, "largest_force_left_ev_angstrom": 0.128, "structure_from_learned_potential": {"lattice_angstrom": [[9.567, 5.524, 0.0], [-9.567, 5.524, 0.0], [0.0, 0.0, 47.252]], "sites_fractional": [["Ga", 0.9998, 0.5007, 0.5909], ["Ga", 0.1676, 0.8315, 0.5935], ["Ga", 0.0132, 0.0076, 0.5953], ["Ga", 0.1601, 0.3345, 0.595], ["Ga", 0.337, 0.668, 0.5868], ["Ga", 0.3341, 0.1689, 0.5867], ["Ga", 0.4977, 0.4884, 0.5986], ["Ga", 0.6722, 0.8353, 0.5973], ["Ga", 0.5027, 0.0067, 0.596], ["Ga", 0.6731, 0.3349, 0.5912], ["Ga", 0.8325, 0.6677, 0.594], ["Ga", 0.8322, 0.1648, 0.5942], ["N", 0.1704, 0.668, 0.5787], ["N", 0.3325, 0.9994, 0.5806], ["N", 0.1709, 0.1751, 0.5791], ["N", 0.335, 0.4984, 0.5818], ["N", 0.5049, 0.8381, 0.5819], ["N", 0.5032, 0.3329, 0.5791], ["N", 0.6614, 0.6624, 0.5828], ["N", 0.8392, 0.9987, 0.5817], ["N", 0.6664, 0.1647, 0.5794], ["N", 0.8359, 0.5059, 0.5786], ["N", 0.0022, 0.8346, 0.5808], ["N", 0.9963, 0.3325, 0.5793], ["Ga", 0.1659, 0.6667, 0.5373], ["Ga", 0.3336, 0.9985, 0.5383], ["Ga", 0.1651, 0.1672, 0.5379], ["Ga", 0.3338, 0.4974, 0.539], ["Ga", 0.5034, 0.8362, 0.5389], ["Ga", 0.5019, 0.3353, 0.5379], ["Ga", 0.6656, 0.6661, 0.5403], ["Ga", 0.8342, 0.9996, 0.5399], ["Ga", 0.6671, 0.1663, 0.5386], ["Ga", 0.8336, 0.5014, 0.5379], ["Ga", 0.9997, 0.8336, 0.5392], ["Ga", 0.999, 0.3324, 0.5385], ["N", 0.0, 0.5, 0.5253], ["N", 0.1667, 0.8333, 0.5253], ["N", 0.0, 0.0, 0.5253], ["N", 0.1667, 0.3333, 0.5253], ["N", 0.3333, 0.6667, 0.5253], ["N", 0.3333, 0.1667, 0.5253], ["N", 0.5, 0.5, 0.5253], ["N", 0.6667, 0.8333, 0.5253], ["N", 0.5, 0.0, 0.5253], ["N", 0.6667, 0.3333, 0.5253], ["N", 0.8333, 0.6667, 0.5253], ["N", 0.8333, 0.1667, 0.5253], ["Ga", 0.0, 0.5, 0.4839], ["Ga", 0.1667, 0.8333, 0.4839], ["Ga", 0.0, 0.0, 0.4839], ["Ga", 0.1667, 0.3333, 0.4839], ["Ga", 0.3333, 0.6667, 0.4839], ["Ga", 0.3333, 0.1667, 0.4839], ["Ga", 0.5, 0.5, 0.4839], ["Ga", 0.6667, 0.8333, 0.4839], ["Ga", 0.5, 0.0, 0.4839], ["Ga", 0.6667, 0.3333, 0.4839], ["Ga", 0.8333, 0.6667, 0.4839], ["Ga", 0.8333, 0.1667, 0.4839], ["N", 0.1667, 0.6667, 0.4703], ["N", 0.3333, 1.0, 0.4703], ["N", 0.1667, 0.1667, 0.4703], ["N", 0.3333, 0.5, 0.4703], ["N", 0.5, 0.8333, 0.4703], ["N", 0.5, 0.3333, 0.4703], ["N", 0.6667, 0.6667, 0.4703], ["N", 0.8333, 1.0, 0.4703], ["N", 0.6667, 0.1667, 0.4703], ["N", 0.8333, 0.5, 0.4703], ["N", 0.0, 0.8333, 0.4703], ["N", 1.0, 0.3333, 0.4703], ["Ga", 0.1667, 0.6667, 0.4289], ["Ga", 0.3333, 1.0, 0.4289], ["Ga", 0.1667, 0.1667, 0.4289], ["Ga", 0.3333, 0.5, 0.4289], ["Ga", 0.5, 0.8333, 0.4289], ["Ga", 0.5, 0.3333, 0.4289], ["Ga", 0.6667, 0.6667, 0.4289], ["Ga", 0.8333, 1.0, 0.4289], ["Ga", 0.6667, 0.1667, 0.4289], ["Ga", 0.8333, 0.5, 0.4289], ["Ga", 0.0, 0.8333, 0.4289], ["Ga", 1.0, 0.3333, 0.4289], ["N", 0.0, 0.5, 0.4153], ["N", 0.1667, 0.8333, 0.4153], ["N", 0.0, 0.0, 0.4153], ["N", 0.1667, 0.3333, 0.4153], ["N", 0.3333, 0.6667, 0.4153], ["N", 0.3333, 0.1667, 0.4153], ["N", 0.5, 0.5, 0.4153], ["N", 0.6667, 0.8333, 0.4153], ["N", 0.5, 0.0, 0.4153], ["N", 0.6667, 0.3333, 0.4153], ["N", 0.8333, 0.6667, 0.4153], ["N", 0.8333, 0.1667, 0.4153], ["Ga", 0.0, 0.5, 0.3739], ["Ga", 0.1667, 0.8333, 0.3739], ["Ga", 0.0, 0.0, 0.3739], ["Ga", 0.1667, 0.3333, 0.3739], ["Ga", 0.3333, 0.6667, 0.3739], ["Ga", 0.3333, 0.1667, 0.3739], ["Ga", 0.5, 0.5, 0.3739], ["Ga", 0.6667, 0.8333, 0.3739], ["Ga", 0.5, 0.0, 0.3739], ["Ga", 0.6667, 0.3333, 0.3739], ["Ga", 0.8333, 0.6667, 0.3739], ["Ga", 0.8333, 0.1667, 0.3739], ["N", 0.1667, 0.6667, 0.3604], ["N", 0.3333, 1.0, 0.3604], ["N", 0.1667, 0.1667, 0.3604], ["N", 0.3333, 0.5, 0.3604], ["N", 0.5, 0.8333, 0.3604], ["N", 0.5, 0.3333, 0.3604], ["N", 0.6667, 0.6667, 0.3604], ["N", 0.8333, 1.0, 0.3604], ["N", 0.6667, 0.1667, 0.3604], ["N", 0.8333, 0.5, 0.3604], ["N", 0.0, 0.8333, 0.3604], ["N", 1.0, 0.3333, 0.3604], ["H", 0.3333, 1.0, 0.3388], ["H", 0.1667, 0.1667, 0.3388], ["H", 0.3333, 0.5, 0.3388], ["H", 0.5, 0.8333, 0.3388], ["H", 0.6667, 0.6667, 0.3388], ["H", 0.6667, 0.1667, 0.3388], ["H", 0.8333, 0.5, 0.3388], ["H", 0.0, 0.8333, 0.3388], ["H", 1.0, 0.3333, 0.3388], ["Ga", 0.0065, 0.5007, 0.0026], ["Ga", 0.1627, 0.8313, 0.0005], ["Ga", 0.9962, 0.9953, 0.9987], ["Ga", 0.1656, 0.3313, 0.9987], ["Ga", 0.3331, 0.6658, 0.002], ["Ga", 0.3326, 0.1642, 0.0014], ["Ga", 0.4989, 0.4983, 0.0012], ["Ga", 0.6624, 0.8298, 0.9986], ["Ga", 0.4968, 0.9947, 0.999], ["Ga", 0.6567, 0.3256, 0.0036], ["Ga", 0.8287, 0.663, 0.0013], ["Ga", 0.8327, 0.1733, 0.9994], ["N", 0.1684, 0.6697, 0.0147], ["N", 0.3317, 0.9964, 0.0134], ["N", 0.1633, 0.1627, 0.0124], ["N", 0.3312, 0.4969, 0.0135], ["N", 0.5004, 0.8332, 0.0139], ["N", 0.4944, 0.3316, 0.0153], ["N", 0.6651, 0.6669, 0.0141], ["N", 0.8304, 0.0005, 0.0114], ["N", 0.6615, 0.1606, 0.0141], ["N", 0.831, 0.4951, 0.0127], ["N", 0.995, 0.8303, 0.0139], ["N", 0.0019, 0.3317, 0.0143], ["Ga", 0.1674, 0.6678, 0.0557], ["Ga", 0.3336, 0.9993, 0.0549], ["Ga", 0.1658, 0.1662, 0.0545], ["Ga", 0.3327, 0.499, 0.055], ["Ga", 0.5008, 0.834, 0.055], ["Ga", 0.4988, 0.3333, 0.0561], ["Ga", 0.6665, 0.6674, 0.0552], ["Ga", 0.833, 1.0, 0.0539], ["Ga", 0.6661, 0.1647, 0.0553], ["Ga", 0.8334, 0.4998, 0.0552], ["Ga", 0.9997, 0.8336, 0.0551], ["Ga", 0.0005, 0.3324, 0.0553], ["N", 0.0, 0.5, 0.0685], ["N", 0.1667, 0.8333, 0.0685], ["N", 0.0, 0.0, 0.0685], ["N", 0.1667, 0.3333, 0.0685], ["N", 0.3333, 0.6667, 0.0685], ["N", 0.3333, 0.1667, 0.0685], ["N", 0.5, 0.5, 0.0685], ["N", 0.6667, 0.8333, 0.0685], ["N", 0.5, 0.0, 0.0685], ["N", 0.6667, 0.3333, 0.0685], ["N", 0.8333, 0.6667, 0.0685], ["N", 0.8333, 0.1667, 0.0685], ["Ga", 0.0, 0.5, 0.1099], ["Ga", 0.1667, 0.8333, 0.1099], ["Ga", 0.0, 0.0, 0.1099], ["Ga", 0.1667, 0.3333, 0.1099], ["Ga", 0.3333, 0.6667, 0.1099], ["Ga", 0.3333, 0.1667, 0.1099], ["Ga", 0.5, 0.5, 0.1099], ["Ga", 0.6667, 0.8333, 0.1099], ["Ga", 0.5, 0.0, 0.1099], ["Ga", 0.6667, 0.3333, 0.1099], ["Ga", 0.8333, 0.6667, 0.1099], ["Ga", 0.8333, 0.1667, 0.1099], ["N", 0.1667, 0.6667, 0.1235], ["N", 0.3333, 1.0, 0.1235], ["N", 0.1667, 0.1667, 0.1235], ["N", 0.3333, 0.5, 0.1235], ["N", 0.5, 0.8333, 0.1235], ["N", 0.5, 0.3333, 0.1235], ["N", 0.6667, 0.6667, 0.1235], ["N", 0.8333, 1.0, 0.1235], ["N", 0.6667, 0.1667, 0.1235], ["N", 0.8333, 0.5, 0.1235], ["N", 0.0, 0.8333, 0.1235], ["N", 1.0, 0.3333, 0.1235], ["Ga", 0.1667, 0.6667, 0.1649], ["Ga", 0.3333, 1.0, 0.1649], ["Ga", 0.1667, 0.1667, 0.1649], ["Ga", 0.3333, 0.5, 0.1649], ["Ga", 0.5, 0.8333, 0.1649], ["Ga", 0.5, 0.3333, 0.1649], ["Ga", 0.6667, 0.6667, 0.1649], ["Ga", 0.8333, 1.0, 0.1649], ["Ga", 0.6667, 0.1667, 0.1649], ["Ga", 0.8333, 0.5, 0.1649], ["Ga", 0.0, 0.8333, 0.1649], ["Ga", 1.0, 0.3333, 0.1649], ["N", 0.0, 0.5, 0.1784], ["N", 0.1667, 0.8333, 0.1784], ["N", 0.0, 0.0, 0.1784], ["N", 0.1667, 0.3333, 0.1784], ["N", 0.3333, 0.6667, 0.1784], ["N", 0.3333, 0.1667, 0.1784], ["N", 0.5, 0.5, 0.1784], ["N", 0.6667, 0.8333, 0.1784], ["N", 0.5, 0.0, 0.1784], ["N", 0.6667, 0.3333, 0.1784], ["N", 0.8333, 0.6667, 0.1784], ["N", 0.8333, 0.1667, 0.1784], ["Ga", 0.0, 0.5, 0.2199], ["Ga", 0.1667, 0.8333, 0.2199], ["Ga", 0.0, 0.0, 0.2199], ["Ga", 0.1667, 0.3333, 0.2199], ["Ga", 0.3333, 0.6667, 0.2199], ["Ga", 0.3333, 0.1667, 0.2199], ["Ga", 0.5, 0.5, 0.2199], ["Ga", 0.6667, 0.8333, 0.2199], ["Ga", 0.5, 0.0, 0.2199], ["Ga", 0.6667, 0.3333, 0.2199], ["Ga", 0.8333, 0.6667, 0.2199], ["Ga", 0.8333, 0.1667, 0.2199], ["N", 0.1667, 0.6667, 0.2334], ["N", 0.3333, 1.0, 0.2334], ["N", 0.1667, 0.1667, 0.2334], ["N", 0.3333, 0.5, 0.2334], ["N", 0.5, 0.8333, 0.2334], ["N", 0.5, 0.3333, 0.2334], ["N", 0.6667, 0.6667, 0.2334], ["N", 0.8333, 1.0, 0.2334], ["N", 0.6667, 0.1667, 0.2334], ["N", 0.8333, 0.5, 0.2334], ["N", 0.0, 0.8333, 0.2334], ["N", 1.0, 0.3333, 0.2334], ["H", 0.3333, 1.0, 0.255], ["H", 0.1667, 0.1667, 0.255], ["H", 0.3333, 0.5, 0.255], ["H", 0.5, 0.8333, 0.255], ["H", 0.6667, 0.6667, 0.255], ["H", 0.6667, 0.1667, 0.255], ["H", 0.8333, 0.5, 0.255], ["H", 0.0, 0.8333, 0.255], ["H", 1.0, 0.3333, 0.255], ["Ta", 0.3972, 0.2113, 0.77], ["La", 0.6422, 0.5596, 0.8001], ["O", 0.3424, 0.6748, 0.963], ["O", 0.1272, 0.8243, 0.9621], ["O", 0.6406, 0.2333, 0.912], ["O", 0.2474, 0.8347, 0.7168], ["La", 0.0197, 0.1802, 0.7296], ["O", 0.9882, 0.1163, 0.8977], ["O", 0.6225, 0.2972, 0.9646], ["N", 0.6402, 0.8113, 0.9577], ["La", 0.9511, 0.9074, 0.8685], ["O", 0.1701, 0.7989, 0.6322], ["N", 0.4767, 0.4304, 0.6369], ["La", 0.7575, 0.4085, 0.8733], ["O", 0.3664, 0.8164, 0.8394], ["O", 0.3005, 0.3174, 0.8888], ["O", 0.7587, 0.2219, 0.8506], ["O", 0.5216, 0.2429, 0.7406], ["O", 0.6358, 0.7558, 0.7733], ["La", 0.2525, 0.9524, 0.8141], ["Ta", 0.9962, 0.669, 0.6521], ["O", 0.4758, 0.1588, 0.7999], ["Ta", 0.3594, 0.1876, 0.8692], ["La", 0.5985, 0.9831, 0.857], ["La", 0.2438, 0.2738, 0.6653], ["N", 0.1911, 0.0761, 0.8496], ["O", 0.692, 0.2771, 0.6821], ["La", 0.7437, 0.4349, 0.7229], ["O", 0.0438, 0.4062, 0.7267], ["O", 0.6507, 0.5272, 0.9056], ["O", 0.9017, 0.1344, 0.6872], ["O", 0.5397, 0.6573, 0.831], ["O", 0.0804, 0.0384, 0.6318], ["Ta", 0.4819, 0.8151, 0.9368], ["N", 0.4047, 0.3854, 0.782], ["O", 0.8509, 0.6837, 0.6344], ["O", 0.2831, 0.4958, 0.6767], ["O", 0.8171, 0.6551, 0.9607], ["La", 0.0872, 0.8835, 0.733], ["O", 0.8498, 0.0198, 0.8455], ["O", 0.489, 0.6402, 0.9168], ["O", 0.305, 0.5727, 0.7624], ["O", 0.1156, 0.7154, 0.7911], ["La", 0.4833, 0.534, 0.8737], ["La", 0.524, 0.637, 0.6677], ["O", 0.7686, 0.4861, 0.8282], ["La", 0.8337, 0.4171, 0.9402], ["O", 0.8264, 0.4312, 0.7702], ["La", 0.1779, 0.5075, 0.9315], ["La", 0.3128, 0.9467, 0.6704], ["O", 0.9776, 0.6476, 0.9156], ["O", 0.3496, 0.1593, 0.9621], ["O", 0.0531, 0.823, 0.6775], ["Ta", 0.9688, 0.6367, 0.8192], ["Ta", 0.4067, 0.4846, 0.7475], ["O", 0.8649, 0.9336, 0.7462], ["La", 0.4407, 0.7479, 0.8002], ["La", 0.2371, 0.8399, 0.8826], ["N", 0.0469, 0.747, 0.8511], ["La", 0.2571, 0.6348, 0.709], ["O", 0.9966, 0.4702, 0.8239], ["La", 0.9228, 0.9363, 0.6665], ["La", 0.6508, 0.0129, 0.6658], ["O", 0.124, 0.3237, 0.6324], ["La", 0.8211, 0.0345, 0.9335], ["Ta", 0.7124, 0.7504, 0.7335], ["O", 0.7178, 0.8215, 0.6964], ["O", 0.628, 0.979, 0.8062], ["O", 0.53, 0.5067, 0.9627], ["O", 0.8114, 0.1547, 0.6323], ["O", 0.9169, 0.2046, 0.7821], ["O", 0.0042, 0.5243, 0.6292], ["O", 0.6747, 0.8387, 0.6365], ["O", 0.1755, 0.3323, 0.9593], ["N", 0.4908, 0.9853, 0.9561], ["La", 0.0518, 0.4585, 0.774], ["O", 0.4298, 0.8115, 0.6771], ["O", 0.5123, 0.3549, 0.8537], ["Ta", 0.986, 0.7951, 0.9364], ["O", 0.607, 0.9275, 0.9062], ["O", 0.9903, 0.9813, 0.9589], ["O", 0.0352, 0.5113, 0.9641], ["O", 0.4318, 0.0647, 0.8599], ["Ta", 0.497, 0.1496, 0.9399], ["Ta", 0.5819, 0.3475, 0.6591], ["N", 0.2154, 0.0493, 0.771], ["O", 0.9738, 0.5543, 0.6834], ["O", 0.8495, 0.6988, 0.7276], ["O", 0.6333, 0.494, 0.6854], ["O", 0.3179, 0.7347, 0.9108], ["O", 0.3617, 0.1173, 0.9086], ["O", 0.491, 0.0184, 0.6341], ["O", 0.6126, 0.5407, 0.7471], ["O", 0.9557, 0.3834, 0.8979], ["O", 0.1033, 0.0639, 0.7015], ["La", 0.8311, 0.964, 0.7954], ["O", 0.2866, 0.3385, 0.7253], ["Ta", 0.6449, 0.6427, 0.9368], ["La", 0.9513, 0.3416, 0.6624], ["La", 0.1861, 0.1644, 0.9305], ["O", 0.821, 0.8028, 0.9165], ["O", 0.8362, 0.2097, 0.9612], ["O", 0.0979, 0.9268, 0.9078], ["O", 0.4063, 0.1909, 0.669], ["La", 0.985, 0.2592, 0.8615], ["La", 0.7247, 0.2423, 0.8005], ["O", 0.6997, 0.3627, 0.629], ["O", 0.4957, 0.6488, 0.7211], ["O", 0.8762, 0.7487, 0.8072]]}, "structure_after_r2scan": {"lattice_angstrom": [[9.567, 5.524, 0.0], [-9.567, 5.524, 0.0], [0.0, 0.0, 47.252]], "sites_fractional": [["Ga", 0.9991, 0.5028, 0.5914], ["Ga", 0.1663, 0.8326, 0.5935], ["Ga", 0.0149, 0.0089, 0.5947], ["Ga", 0.1592, 0.3354, 0.5958], ["Ga", 0.3361, 0.6693, 0.5873], ["Ga", 0.3321, 0.1702, 0.5886], ["Ga", 0.4974, 0.4897, 0.5986], ["Ga", 0.6719, 0.8375, 0.5971], ["Ga", 0.5014, 0.0086, 0.5958], ["Ga", 0.6721, 0.3359, 0.5917], ["Ga", 0.8305, 0.6685, 0.5934], ["Ga", 0.8324, 0.1666, 0.5946], ["N", 0.1698, 0.6693, 0.5788], ["N", 0.3308, 0.0008, 0.5805], ["N", 0.1708, 0.1779, 0.5789], ["N", 0.3339, 0.4996, 0.5819], ["N", 0.504, 0.8397, 0.5816], ["N", 0.5022, 0.3329, 0.5793], ["N", 0.6605, 0.6645, 0.5822], ["N", 0.8402, 0.0009, 0.5816], ["N", 0.6669, 0.1665, 0.5794], ["N", 0.8349, 0.5067, 0.5785], ["N", 0.0012, 0.8347, 0.5803], ["N", 0.9964, 0.335, 0.5796], ["Ga", 0.1658, 0.6668, 0.5377], ["Ga", 0.3334, 0.9993, 0.5387], ["Ga", 0.1658, 0.1679, 0.5381], ["Ga", 0.3335, 0.4974, 0.5394], ["Ga", 0.5032, 0.8364, 0.5392], ["Ga", 0.5014, 0.3347, 0.5384], ["Ga", 0.6652, 0.6662, 0.5403], ["Ga", 0.8344, 0.0, 0.5401], ["Ga", 0.6672, 0.1666, 0.5389], ["Ga", 0.8335, 0.5013, 0.5382], ["Ga", 0.9996, 0.8335, 0.5392], ["Ga", 0.9991, 0.3326, 0.539], ["N", 0.0, 0.5, 0.5253], ["N", 0.1667, 0.8333, 0.5253], ["N", 0.0, 0.0, 0.5253], ["N", 0.1667, 0.3333, 0.5253], ["N", 0.3333, 0.6667, 0.5253], ["N", 0.3333, 0.1667, 0.5253], ["N", 0.5, 0.5, 0.5253], ["N", 0.6667, 0.8333, 0.5253], ["N", 0.5, 0.0, 0.5253], ["N", 0.6667, 0.3333, 0.5253], ["N", 0.8333, 0.6667, 0.5253], ["N", 0.8333, 0.1667, 0.5253], ["Ga", 0.0, 0.5, 0.4839], ["Ga", 0.1667, 0.8333, 0.4839], ["Ga", 0.0, 0.0, 0.4839], ["Ga", 0.1667, 0.3333, 0.4839], ["Ga", 0.3333, 0.6667, 0.4839], ["Ga", 0.3333, 0.1667, 0.4839], ["Ga", 0.5, 0.5, 0.4839], ["Ga", 0.6667, 0.8333, 0.4839], ["Ga", 0.5, 0.0, 0.4839], ["Ga", 0.6667, 0.3333, 0.4839], ["Ga", 0.8333, 0.6667, 0.4839], ["Ga", 0.8333, 0.1667, 0.4839], ["N", 0.1667, 0.6667, 0.4703], ["N", 0.3333, 1.0, 0.4703], ["N", 0.1667, 0.1667, 0.4703], ["N", 0.3333, 0.5, 0.4703], ["N", 0.5, 0.8333, 0.4703], ["N", 0.5, 0.3333, 0.4703], ["N", 0.6667, 0.6667, 0.4703], ["N", 0.8333, 1.0, 0.4703], ["N", 0.6667, 0.1667, 0.4703], ["N", 0.8333, 0.5, 0.4703], ["N", 0.0, 0.8333, 0.4703], ["N", 1.0, 0.3333, 0.4703], ["Ga", 0.1667, 0.6667, 0.4289], ["Ga", 0.3333, 1.0, 0.4289], ["Ga", 0.1667, 0.1667, 0.4289], ["Ga", 0.3333, 0.5, 0.4289], ["Ga", 0.5, 0.8333, 0.4289], ["Ga", 0.5, 0.3333, 0.4289], ["Ga", 0.6667, 0.6667, 0.4289], ["Ga", 0.8333, 1.0, 0.4289], ["Ga", 0.6667, 0.1667, 0.4289], ["Ga", 0.8333, 0.5, 0.4289], ["Ga", 0.0, 0.8333, 0.4289], ["Ga", 1.0, 0.3333, 0.4289], ["N", 0.0, 0.5, 0.4153], ["N", 0.1667, 0.8333, 0.4153], ["N", 0.0, 0.0, 0.4153], ["N", 0.1667, 0.3333, 0.4153], ["N", 0.3333, 0.6667, 0.4153], ["N", 0.3333, 0.1667, 0.4153], ["N", 0.5, 0.5, 0.4153], ["N", 0.6667, 0.8333, 0.4153], ["N", 0.5, 0.0, 0.4153], ["N", 0.6667, 0.3333, 0.4153], ["N", 0.8333, 0.6667, 0.4153], ["N", 0.8333, 0.1667, 0.4153], ["Ga", 0.0, 0.5, 0.3739], ["Ga", 0.1667, 0.8333, 0.3739], ["Ga", 0.0, 0.0, 0.3739], ["Ga", 0.1667, 0.3333, 0.3739], ["Ga", 0.3333, 0.6667, 0.3739], ["Ga", 0.3333, 0.1667, 0.3739], ["Ga", 0.5, 0.5, 0.3739], ["Ga", 0.6667, 0.8333, 0.3739], ["Ga", 0.5, 0.0, 0.3739], ["Ga", 0.6667, 0.3333, 0.3739], ["Ga", 0.8333, 0.6667, 0.3739], ["Ga", 0.8333, 0.1667, 0.3739], ["N", 0.1667, 0.6667, 0.3604], ["N", 0.3333, 1.0, 0.3604], ["N", 0.1667, 0.1667, 0.3604], ["N", 0.3333, 0.5, 0.3604], ["N", 0.5, 0.8333, 0.3604], ["N", 0.5, 0.3333, 0.3604], ["N", 0.6667, 0.6667, 0.3604], ["N", 0.8333, 1.0, 0.3604], ["N", 0.6667, 0.1667, 0.3604], ["N", 0.8333, 0.5, 0.3604], ["N", 0.0, 0.8333, 0.3604], ["N", 1.0, 0.3333, 0.3604], ["H", 0.3333, 1.0, 0.3388], ["H", 0.1667, 0.1667, 0.3388], ["H", 0.3333, 0.5, 0.3388], ["H", 0.5, 0.8333, 0.3388], ["H", 0.6667, 0.6667, 0.3388], ["H", 0.6667, 0.1667, 0.3388], ["H", 0.8333, 0.5, 0.3388], ["H", 0.0, 0.8333, 0.3388], ["H", 1.0, 0.3333, 0.3388], ["Ga", 0.0101, 0.5009, 0.002], ["Ga", 0.163, 0.8303, 1.0], ["Ga", 0.9983, 0.9949, 0.9985], ["Ga", 0.1668, 0.3304, 0.9987], ["Ga", 0.3346, 0.6665, 0.0019], ["Ga", 0.334, 0.1642, 0.0009], ["Ga", 0.5002, 0.4983, 0.0007], ["Ga", 0.6631, 0.8294, 0.9981], ["Ga", 0.4978, 0.9955, 0.9984], ["Ga", 0.6589, 0.3266, 0.0033], ["Ga", 0.8299, 0.6635, 0.0009], ["Ga", 0.834, 0.1723, 0.9999], ["N", 0.1701, 0.6701, 0.0148], ["N", 0.3321, 0.9959, 0.0132], ["N", 0.1651, 0.1622, 0.0127], ["N", 0.3328, 0.4973, 0.0134], ["N", 0.5018, 0.8343, 0.0138], ["N", 0.4962, 0.3319, 0.0151], ["N", 0.6661, 0.6664, 0.0141], ["N", 0.8322, 0.9997, 0.0116], ["N", 0.6625, 0.1611, 0.0142], ["N", 0.8339, 0.4959, 0.0125], ["N", 0.9962, 0.8299, 0.0139], ["N", 0.0036, 0.3316, 0.0145], ["Ga", 0.1675, 0.6679, 0.0555], ["Ga", 0.3336, 0.9991, 0.0546], ["Ga", 0.166, 0.1661, 0.0543], ["Ga", 0.3329, 0.4991, 0.0547], ["Ga", 0.501, 0.8343, 0.0548], ["Ga", 0.4988, 0.3333, 0.0557], ["Ga", 0.6666, 0.6674, 0.055], ["Ga", 0.8331, 0.9997, 0.0537], ["Ga", 0.6659, 0.1646, 0.0551], ["Ga", 0.8338, 0.5, 0.0548], ["Ga", 0.9997, 0.8336, 0.0549], ["Ga", 0.0007, 0.3325, 0.0552], ["N", 0.0, 0.5, 0.0685], ["N", 0.1667, 0.8333, 0.0685], ["N", 0.0, 0.0, 0.0685], ["N", 0.1667, 0.3333, 0.0685], ["N", 0.3333, 0.6667, 0.0685], ["N", 0.3333, 0.1667, 0.0685], ["N", 0.5, 0.5, 0.0685], ["N", 0.6667, 0.8333, 0.0685], ["N", 0.5, 0.0, 0.0685], ["N", 0.6667, 0.3333, 0.0685], ["N", 0.8333, 0.6667, 0.0685], ["N", 0.8333, 0.1667, 0.0685], ["Ga", 0.0, 0.5, 0.1099], ["Ga", 0.1667, 0.8333, 0.1099], ["Ga", 0.0, 0.0, 0.1099], ["Ga", 0.1667, 0.3333, 0.1099], ["Ga", 0.3333, 0.6667, 0.1099], ["Ga", 0.3333, 0.1667, 0.1099], ["Ga", 0.5, 0.5, 0.1099], ["Ga", 0.6667, 0.8333, 0.1099], ["Ga", 0.5, 0.0, 0.1099], ["Ga", 0.6667, 0.3333, 0.1099], ["Ga", 0.8333, 0.6667, 0.1099], ["Ga", 0.8333, 0.1667, 0.1099], ["N", 0.1667, 0.6667, 0.1235], ["N", 0.3333, 1.0, 0.1235], ["N", 0.1667, 0.1667, 0.1235], ["N", 0.3333, 0.5, 0.1235], ["N", 0.5, 0.8333, 0.1235], ["N", 0.5, 0.3333, 0.1235], ["N", 0.6667, 0.6667, 0.1235], ["N", 0.8333, 1.0, 0.1235], ["N", 0.6667, 0.1667, 0.1235], ["N", 0.8333, 0.5, 0.1235], ["N", 0.0, 0.8333, 0.1235], ["N", 1.0, 0.3333, 0.1235], ["Ga", 0.1667, 0.6667, 0.1649], ["Ga", 0.3333, 1.0, 0.1649], ["Ga", 0.1667, 0.1667, 0.1649], ["Ga", 0.3333, 0.5, 0.1649], ["Ga", 0.5, 0.8333, 0.1649], ["Ga", 0.5, 0.3333, 0.1649], ["Ga", 0.6667, 0.6667, 0.1649], ["Ga", 0.8333, 1.0, 0.1649], ["Ga", 0.6667, 0.1667, 0.1649], ["Ga", 0.8333, 0.5, 0.1649], ["Ga", 0.0, 0.8333, 0.1649], ["Ga", 1.0, 0.3333, 0.1649], ["N", 0.0, 0.5, 0.1784], ["N", 0.1667, 0.8333, 0.1784], ["N", 0.0, 0.0, 0.1784], ["N", 0.1667, 0.3333, 0.1784], ["N", 0.3333, 0.6667, 0.1784], ["N", 0.3333, 0.1667, 0.1784], ["N", 0.5, 0.5, 0.1784], ["N", 0.6667, 0.8333, 0.1784], ["N", 0.5, 0.0, 0.1784], ["N", 0.6667, 0.3333, 0.1784], ["N", 0.8333, 0.6667, 0.1784], ["N", 0.8333, 0.1667, 0.1784], ["Ga", 0.0, 0.5, 0.2199], ["Ga", 0.1667, 0.8333, 0.2199], ["Ga", 0.0, 0.0, 0.2199], ["Ga", 0.1667, 0.3333, 0.2199], ["Ga", 0.3333, 0.6667, 0.2199], ["Ga", 0.3333, 0.1667, 0.2199], ["Ga", 0.5, 0.5, 0.2199], ["Ga", 0.6667, 0.8333, 0.2199], ["Ga", 0.5, 0.0, 0.2199], ["Ga", 0.6667, 0.3333, 0.2199], ["Ga", 0.8333, 0.6667, 0.2199], ["Ga", 0.8333, 0.1667, 0.2199], ["N", 0.1667, 0.6667, 0.2334], ["N", 0.3333, 1.0, 0.2334], ["N", 0.1667, 0.1667, 0.2334], ["N", 0.3333, 0.5, 0.2334], ["N", 0.5, 0.8333, 0.2334], ["N", 0.5, 0.3333, 0.2334], ["N", 0.6667, 0.6667, 0.2334], ["N", 0.8333, 1.0, 0.2334], ["N", 0.6667, 0.1667, 0.2334], ["N", 0.8333, 0.5, 0.2334], ["N", 0.0, 0.8333, 0.2334], ["N", 1.0, 0.3333, 0.2334], ["H", 0.3333, 1.0, 0.255], ["H", 0.1667, 0.1667, 0.255], ["H", 0.3333, 0.5, 0.255], ["H", 0.5, 0.8333, 0.255], ["H", 0.6667, 0.6667, 0.255], ["H", 0.6667, 0.1667, 0.255], ["H", 0.8333, 0.5, 0.255], ["H", 0.0, 0.8333, 0.255], ["H", 1.0, 0.3333, 0.255], ["Ta", 0.4055, 0.222, 0.7691], ["La", 0.6493, 0.5651, 0.7993], ["O", 0.3467, 0.6794, 0.9633], ["O", 0.1229, 0.8146, 0.962], ["O", 0.6479, 0.2385, 0.912], ["O", 0.2398, 0.8395, 0.7142], ["La", 0.0146, 0.1926, 0.7294], ["O", 0.9919, 0.1158, 0.8974], ["O", 0.6288, 0.3009, 0.9645], ["N", 0.6428, 0.8134, 0.9577], ["La", 0.9589, 0.9154, 0.8677], ["O", 0.1655, 0.8002, 0.632], ["N", 0.4778, 0.4332, 0.6367], ["La", 0.7707, 0.4298, 0.8743], ["O", 0.3769, 0.8189, 0.8416], ["O", 0.2978, 0.3234, 0.8882], ["O", 0.7674, 0.2376, 0.8521], ["O", 0.5321, 0.2524, 0.7403], ["O", 0.6412, 0.7644, 0.7731], ["La", 0.2623, 0.9649, 0.8134], ["Ta", 0.9868, 0.6761, 0.652], ["O", 0.4847, 0.1765, 0.7997], ["Ta", 0.364, 0.1953, 0.8686], ["La", 0.6079, 0.9976, 0.8577], ["La", 0.2525, 0.2915, 0.6669], ["N", 0.1951, 0.0818, 0.8491], ["O", 0.69, 0.2763, 0.6817], ["La", 0.7528, 0.4459, 0.7233], ["O", 0.0403, 0.4194, 0.7254], ["O", 0.6492, 0.5322, 0.9046], ["O", 0.8927, 0.1437, 0.6881], ["O", 0.5486, 0.6627, 0.8306], ["O", 0.0924, 0.04, 0.6303], ["Ta", 0.4841, 0.8198, 0.9368], ["N", 0.4064, 0.3931, 0.7812], ["O", 0.8428, 0.6877, 0.6333], ["O", 0.2953, 0.5175, 0.6755], ["O", 0.8162, 0.6572, 0.9609], ["La", 0.0875, 0.8991, 0.7314], ["O", 0.8562, 0.0296, 0.8447], ["O", 0.4897, 0.6439, 0.917], ["O", 0.3111, 0.5865, 0.7618], ["O", 0.1311, 0.7225, 0.7926], ["La", 0.4815, 0.5397, 0.8729], ["La", 0.5363, 0.6486, 0.6674], ["O", 0.7754, 0.4945, 0.8288], ["La", 0.8428, 0.4126, 0.9405], ["O", 0.8336, 0.4513, 0.7714], ["La", 0.1919, 0.506, 0.9312], ["La", 0.3057, 0.9515, 0.6692], ["O", 0.9636, 0.6392, 0.9149], ["O", 0.3533, 0.1607, 0.962], ["O", 0.0435, 0.8319, 0.6764], ["Ta", 0.9753, 0.6444, 0.8191], ["Ta", 0.4111, 0.495, 0.7474], ["O", 0.8693, 0.9439, 0.7457], ["La", 0.4465, 0.7553, 0.8011], ["La", 0.2449, 0.8439, 0.8813], ["N", 0.047, 0.7458, 0.852], ["La", 0.2724, 0.6513, 0.7096], ["O", 0.9988, 0.4709, 0.8229], ["La", 0.926, 0.9593, 0.6647], ["La", 0.6476, 0.0254, 0.6664], ["O", 0.1221, 0.324, 0.6332], ["La", 0.8259, 0.0324, 0.9336], ["Ta", 0.7182, 0.7573, 0.7334], ["O", 0.7308, 0.8265, 0.6957], ["O", 0.6307, 0.9894, 0.8066], ["O", 0.5302, 0.5068, 0.9624], ["O", 0.8152, 0.1586, 0.6326], ["O", 0.9176, 0.2144, 0.7797], ["O", 0.0017, 0.5322, 0.6293], ["O", 0.6734, 0.8462, 0.6359], ["O", 0.1782, 0.3271, 0.9598], ["N", 0.4945, 0.9894, 0.9561], ["La", 0.0581, 0.4724, 0.7733], ["O", 0.4367, 0.8284, 0.678], ["O", 0.5136, 0.3637, 0.8532], ["Ta", 0.9855, 0.7922, 0.9357], ["O", 0.6097, 0.9331, 0.9066], ["O", 0.9949, 0.9803, 0.9589], ["O", 0.0446, 0.5087, 0.964], ["O", 0.4359, 0.0729, 0.8589], ["Ta", 0.5028, 0.1553, 0.9397], ["Ta", 0.5829, 0.3492, 0.6597], ["N", 0.2279, 0.0562, 0.7702], ["O", 0.9506, 0.5559, 0.6827], ["O", 0.8565, 0.7058, 0.7294], ["O", 0.6336, 0.4967, 0.6855], ["O", 0.3194, 0.7376, 0.9113], ["O", 0.3705, 0.1282, 0.9081], ["O", 0.4884, 0.0271, 0.6333], ["O", 0.6167, 0.5489, 0.7468], ["O", 0.9765, 0.3906, 0.8995], ["O", 0.1047, 0.0812, 0.7], ["La", 0.832, 0.9751, 0.7947], ["O", 0.2886, 0.3539, 0.7243], ["Ta", 0.6454, 0.6438, 0.9364], ["La", 0.948, 0.3518, 0.663], ["La", 0.1897, 0.1638, 0.9295], ["O", 0.8229, 0.8039, 0.9165], ["O", 0.8378, 0.2051, 0.9618], ["O", 0.1029, 0.9258, 0.908], ["O", 0.4054, 0.1965, 0.6694], ["La", 0.9931, 0.2674, 0.8616], ["La", 0.7353, 0.2589, 0.8018], ["O", 0.6995, 0.3633, 0.6292], ["O", 0.5058, 0.6621, 0.721], ["O", 0.8872, 0.7559, 0.8068]]}, "definitions": "The barrier for holes is the channel's valence edge less the insulator's, and that for electrons is the insulator's conduction edge less the channel's. By our own rule, the glass's valence edge passes over one filled level for every 20 anions, which in oxides usually puts it 0.2 to 0.7 eV under the highest, and with nitrogen can put it further. Its conduction edge passes over up to as many empty levels that are spread over fewer than ten atoms.", "run_times": ["r²SCAN and HSE06 on the channel's crystal (4 atoms): 11 s on 16 vCPUs (Intel Xeon).", "melt, quench and vibrations of the glass with PET-MAD, 6 runs (92 atoms): 1,870 to 2,048 s each on 4 vCPUs (AMD EPYC).", "r²SCAN relaxation of the glass in the DFT code, 6 runs (92 atoms): 279 to 1,117 s each on 16 vCPUs (AMD EPYC, Intel Xeon).", "levels of the glass in the DFT code, once with HSE06 and twice with dielectric-dependent PBE0, 6 runs (92 atoms): 365 to 892 s each on 16 vCPUs (Intel Xeon).", "melt and quench of the insulator on the channel with PET-MAD, 10 runs (277 atoms): 1,135 to 2,462 s each on 16 vCPUs (AMD EPYC).", "r²SCAN relaxation of the stack in the DFT code, 10 runs (367 atoms): 418 to 1,374 s each on 16 vCPUs (AMD EPYC, Intel Xeon)."]}